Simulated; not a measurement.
{"formula": "CdCoPuO6", "space_group": "P-31c", "property": "magnetic ground state among collinear orders", "method": {"name": "r²SCAN+U (U = 2.3 eV on Co)", "program": "dft", "known_error": "On oxides and halides with a U in our tests, it told rightly whether a magnet has a net moment or is an antiferromagnet in 158 of 184, missed measured ordered moments by 0.3 μB on average, and gave an order to 10 of 11 that really have none."}, "notes": ["The moments are spins alone, and a site's is that within a sphere whose radius is about 0.4 of its atom's shortest bond.", "The values with spin–orbit coupling rest on a further run, with no atom moved and the spins started along c. All the others leave it out. A small change in an actinide's spin doesn't show that the coupling matters little.", "A partly filled 5f shell has several states in r²SCAN, and a calculation can end in one that is up to 0.1 eV per atom above the lowest, with another gap and another ranking of the magnetic orders.", "The moments on plutonium are the spins alone, without the orbital moment, which opposes the spin and is usually as large or larger. The real moments on plutonium, and their order, may be quite different, or they may vanish.", "r²SCAN puts the filled 5f levels of plutonium too high and the empty ones too low, so the real gap may be much wider than r²SCAN's, as it was by 1.5 to 2 eV in our tests of three dioxides.", "With spin–orbit coupling a gap in r²SCAN+U is usually too narrow, so it needn't be nearer the real one than the gap without."], "caution": "Some of these results are doubtful; see the notes after them.", "values": {"magnetic_order": "antiferromagnetic", "kind_of_order_is_decided_in_this_method": false, "net_moment_μB_per_formula_unit": 0.0, "site_moments_μB": {"Pu": [1.2, -1.2], "O": [0.07, -0.07]}, "with_spin_orbit": {"sizes_of_spin_moments_μB": {"Pu": 1.09}}, "without_it_on_the_same_k_points": {"sizes_of_spin_moments_μB": {"Pu": 1.2}}, "list_of_orders": [{"order": "the ground state's order (spins opposed in none of the Pu–Pu pairs at 5.09 Å and all at 5.72 Å)", "energy_meV_per_magnetic_atom": -0.2}, {"order": "spins opposed in none of the Pu–Pu pairs at 5.09 Å and half at 5.72 Å", "energy_meV_per_magnetic_atom": -0.1}, {"order": "parallel spins", "energy_meV_per_magnetic_atom": 0}, {"order": "spins opposed in 2/3 of the Pu–Pu pairs at 5.09 Å and 2/3 at 5.72 Å", "energy_meV_per_magnetic_atom": 0.4}]}, "structure": {"cell": {"a": 5.093, "c": 9.812}, "sites": [["Cd", "2b", 0, 0, 0], ["Co", "2c", "1/3", "2/3", 0.25], ["Pu", "2d", "2/3", "1/3", 0.25], ["O", "12i", 0.0141, 0.365, 0.141]], "relaxed_in": "r²SCAN+U (U = 2.3 eV on Co)", "starting_structure": "a calculated one from the Alexandria database"}, "ground_state": {"method": "r²SCAN+U", "program": "dft", "energy_above_hull_meV_per_atom": 53}, "notes_on_the_results": {"notes": ["By their coarse meshes of k-points, the list's energies can be several meV off.", "The lowest orders that were compared lie within 1 meV per magnetic atom of each other, so in this method the crystal would order only below about 10 K, if at all, unless other pairs of spins couple more strongly.", "The magnetic order is undecided, since the lowest states are too close to rank with confidence. One of them has a net moment of 1.0 μB per formula unit, and the values are for another. Spins are parallel out to 5.09 Å, and opposed in all of the Pu–Pu pairs at 5.72 Å and in all at 7.66 Å. The spins form alternating (001) layers, 4.9 Å apart.", "This is the lowest state found from 12 collinear starts. The list's distances and energies, per Pu, are from rougher runs with fewer k-points, on the structure relaxed from parallel spins. With the full k-points, and relaxed only where that promised a gain, this state lies 0.2 meV per Pu below parallel spins. Relaxing this order promised next to no gain, so its structure is the one to which the parallel start relaxed. The gap depends on the order: in r²SCAN+U and on the same k-points, another state, with a net moment of 1.0 μB per formula unit, has a gap that is 0.06 eV narrower. The list leaves out further states, from +0.4 up.", "A run that starts from free atoms' orbitals, with high parallel spins, ends instead in a metal with moments of 2.8 μB. That lies 137 meV per atom above the lowest state that a search of the orbitals finds, with both on a starting guess that a learned potential had relaxed and DFT hadn't."]}}